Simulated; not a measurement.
{"formula": "Au8GeSb2", "space_group": "C2/m", "property": "band gap", "method": {"name": "HSE06, without phonons or spin–orbit coupling, but for the values that name the coupling", "program": "dft", "known_error": "In our tests HSE06 closed several narrow gaps, of up to 0.3 eV, and an optical one of 0.75 eV. A zero can also be false where the real crystal has a lower symmetry."}, "values": {"band_gap_eV": 0.0, "band_gap_with_spin_orbit_eV": 0.0}, "structure": {"cell": {"a": 18.979, "b": 4.046, "c": 5.789, "beta": 95.73}, "sites": [["Au", "4i", 0.0757, 0, 0.4139], ["Au", "4i", 0.1348, 0, 0.8918], ["Au", "4i", 0.2652, 0, 0.1864], ["Au", "4i", 0.4656, 0, 0.2603], ["Ge", "2a", 0, 0, 0], ["Sb", "4i", 0.3231, 0, 0.638]], "relaxed_in": "r²SCAN", "starting_structure": "a calculated one from the Alexandria database"}, "ground_state": {"method": "r²SCAN", "program": "dft", "energy_above_hull_meV_per_atom": 91, "band_gap_eV": 0.0, "band_gap_with_spin_orbit_eV": 0.0, "magnetic_order": "none"}, "notes_on_the_results": {"notes": ["When HSE06 is made self-consistent with spin–orbit coupling, there is still no gap."]}, "run_times": {"this_property": ["HSE06 single point with band energies (11 atoms, 100 k-points, bands at 11 k-points): 50 s on 16 vCPUs (Intel Xeon).", "r²SCAN+SOC single point with band energies (11 atoms, 144 k-points, with a search for the band edges over many further k-points): 34 s on 16 vCPUs (AMD EPYC).", "HSE06+SOC single point with band energies (11 atoms, 100 k-points, bands at 4 k-points): 5.5 min on 32 vCPUs (Intel Xeon).", "Together these used 3.3 vCPU-hours."]}}